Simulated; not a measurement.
{"material": "amorphous Ge₃₇Sb₁₄Te₃₉Se₁₀", "nominal_atomic_percent": {"Ge": 37.0, "Sb": 14.0, "Se": 10.0, "Te": 39.0}, "how_its_cells_were_made": "A learned potential (a NEP) cooled 6 melts of about 100 atoms (starting temperature 1200 K) at 0.7 K/ps, under 0.3 GPa, and another, PET-MAD, annealed them. VASP, in r²SCAN+rVV10 without spin, then relaxed each glass's atoms and volume at 0 K. The melts were cooled under a load, which was chosen to bring six trial glasses near their measured densities. So fast a quench leaves more disorder than a real glass has, and the composition may really crystallise or unmix.", "cell": "Number 4 of 6. One cell's values scatter about the glass's.", "atoms_in_the_cell": {"Ge": 37, "Sb": 14, "Se": 10, "Te": 39}, "structure": {"method": "A learned potential's quench, last relaxed in r²SCAN+rVV10 by our DFT code.", "cubic_cell_side_angstrom": 14.552, "positions_angstrom": {"Ge": [[6.47, 2.9, 3.1], [11.72, 1.05, 7.45], [0.15, 13.62, 1.54], [11.22, 5.58, 11.33], [8.62, 9.47, 13.86], [9.11, 5.78, 12.58], [11.28, 3.21, 10.54], [10.54, 10.84, 4.77], [14.17, 6.72, 7.87], [3.04, 4.19, 9.56], [10.19, 4.09, 6.31], [5.86, 5.2, 5.64], [6.11, 13.7, 3.82], [9.5, 0.14, 5.04], [0.17, 2.01, 12.82], [8.81, 8.5, 9.89], [13.85, 0.18, 6.03], [0.45, 3.29, 7.05], [14.28, 1.38, 0.65], [13.39, 1.86, 10.68], [6.93, 12.55, 8.6], [11.0, 7.76, 2.26], [13.14, 6.82, 12.45], [8.22, 11.26, 6.76], [3.35, 11.16, 9.92], [11.62, 11.2, 0.95], [0.97, 8.39, 10.68], [11.76, 4.06, 14.2], [9.45, 7.45, 6.18], [14.3, 11.08, 5.03], [7.83, 7.84, 12.15], [7.35, 13.16, 1.65], [2.44, 12.89, 2.21], [10.19, 14.4, 11.34], [7.83, 10.51, 1.52], [8.91, 11.44, 12.4], [3.39, 5.54, 2.62]], "Sb": [[7.69, 0.03, 10.28], [6.76, 6.93, 2.08], [6.62, 12.84, 12.33], [5.5, 6.39, 12.2], [3.43, 12.05, 6.11], [4.16, 0.99, 11.94], [6.65, 5.02, 8.32], [1.53, 4.34, 13.61], [11.56, 5.84, 4.24], [13.93, 4.55, 3.23], [0.56, 8.51, 1.54], [4.62, 0.84, 0.25], [13.18, 7.86, 5.47], [0.55, 9.33, 8.26]], "Se": [[10.41, 13.45, 6.84], [10.37, 1.99, 12.43], [12.36, 9.81, 2.99], [11.0, 2.03, 5.05], [0.67, 1.96, 5.09], [7.83, 4.67, 4.31], [3.68, 3.53, 12.12], [11.1, 9.24, 6.72], [10.43, 13.03, 13.31], [13.39, 9.07, 11.55]], "Te": [[4.3, 3.29, 4.76], [4.59, 13.72, 8.07], [11.17, 8.82, 14.18], [9.89, 10.88, 10.01], [5.11, 2.71, 8.48], [13.26, 13.32, 3.75], [8.86, 8.81, 3.66], [7.42, 0.61, 14.38], [5.99, 10.71, 10.31], [12.1, 2.37, 1.73], [14.09, 11.71, 14.45], [2.79, 7.19, 0.44], [4.06, 12.59, 0.18], [3.07, 9.23, 11.91], [13.64, 5.83, 0.62], [12.62, 4.05, 7.75], [7.27, 4.2, 11.67], [7.35, 8.69, 7.62], [6.15, 11.26, 4.91], [4.61, 6.66, 9.5], [12.49, 14.0, 10.07], [3.57, 14.52, 3.96], [0.59, 5.74, 10.9], [3.32, 9.51, 7.65], [9.45, 2.56, 8.71], [1.88, 2.7, 1.47], [9.76, 13.57, 2.7], [1.05, 1.71, 9.07], [5.5, 9.33, 1.0], [0.71, 12.72, 7.11], [7.09, 0.95, 5.52], [4.96, 7.34, 4.26], [1.87, 5.48, 6.94], [2.01, 10.56, 3.42], [1.59, 14.43, 12.22], [9.51, 5.24, 0.57], [1.01, 6.96, 3.88], [5.43, 4.69, 0.89], [10.58, 6.76, 9.06]]}}, "density": {"method": "The volume that VASP's r²SCAN+rVV10 gave after the learned potential's quench.", "known_error": "It was about 4% under the measured density in 32 chalcogenide glasses and films.", "g_per_cm3": 5.47}, "thermal_conductivity": {"method": "Calculated by the harmonic theory of Allen and Feldman, in r²SCAN+rVV10 without spin, by our plane-wave PAW DFT code. That relaxed the cell's atoms again at its volume, to 0.003 eV/Å, and found its force constants by perturbation theory, at 300 eV and Γ. They were interpolated to 4×4×4 wavevectors. The long-ranged forces of the Born charges are left out in this cell, where the filled and empty levels at that k-point, which may be a defect's, lie within 0.5 eV, and the levels there are smeared by 0.05 eV. A mode's diffusivity sums its couplings to the others by the heat flux, and we gave that sum's delta function a Gaussian's standard deviation of 0.32 meV, which is four spacings of the lower half of the modes. The modes have Bose–Einstein statistics, and the structure is frozen at every temperature. Anharmonicity, the long free paths of sound waves, any electrons' heat and a film's interfaces are left out.", "known_error": "It usually reads low, and it failed its check on changes. For about 35 chalcogenide glasses and films at room temperature, it gave a median of about 0.75 of the measured value, and 0.6 to 1.15 for eight in ten. Most bulk selenides read about 0.7, as did Ge₂Sb₂Te₅, the best-measured film, while one laboratory's films and two Te-rich glasses mostly read high. It followed the changes among bulk Ge–Ga–Se glasses, but among like tellurides it did worse than assuming none. Other temperatures are unchecked, and many such glasses soften or crystallise below 600 K.", "cautions": ["Some of these results are doubtful; see the notes after them."], "at_300_k_w_per_m_k": 0.166, "along_x_y_and_z_at_300_k_w_per_m_k": [0.164, 0.166, 0.167], "by_temperature_w_per_m_k": {"100 K": 0.153, "150 K": 0.16, "200 K": 0.163, "250 K": 0.165, "300 K": 0.166, "400 K": 0.166, "500 K": 0.167, "600 K": 0.167}, "notes_on_the_results": {"cautions": ["In this cell, some interpolated modes away from Γ are imaginary, and are left out."]}}, "run_times": ["r²SCAN+rVV10 relaxation, perturbation theory and Allen–Feldman sums in our DFT code (100 atoms): 997 s on 16 vCPUs (AMD EPYC)."]}